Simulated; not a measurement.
{"series": "Permittivity and gap: rutile TiO₂ with n times 2 Sc for Ti and 1 Mo for Ti, in the lowest arrangement found, stress-free", "what_changes": "the share", "about": "These values are gathered from the members' own records, and the series may have further members that aren't given here. A pair of members is compared in the methods that have both. The methods disagree on it if two put it in opposite orders, each by more than any stated margin, and it's otherwise too close to tell if one is within that margin. Signs are counted likewise. A percentage is null where the mean size is within the margin. Agreement between methods doesn't show that they're right.", "quantities": [{"quantity": "1000 over the mean static permittivity", "methods_and_checks": [{"for": ["n = 0"], "about": "DFT in VASP at 0 K, in small ordered cells, from structures that the learned potential PET-MAD proposed. Each functional has its own relaxations. A ferroelectric cell's permittivity is that of one frozen domain. So a dopant or strain that makes it more polar can lower it here, and yet raise it at room temperature, by bringing the Curie point nearer. No such permittivity has a check against measurements. Of the checks against measurements that bear on such cells, r²SCAN+rVV10 passed 1 and missed 2, as the members' records say. Undoped rutile TiO₂ is much too soft here. Its permittivity in r²SCAN+rVV10 is about 270 along a and 440 along c, against a measured 90 and 167 at room temperature, and 115 and 251 at 4 K (Samara and Peercy). So it probably turns polar too readily with strain or dopants. In PBEsol even the stress-free crystal distorts, by its vibration at (½, ½, ¼), which the real one doesn't."}, {"for": ["n = 1 in 16 formula units, Ti₁₃Sc₂MoO₃₂", "n = 1 in 8 formula units, Ti₅Sc₂MoO₁₆"], "about": "DFT in VASP at 0 K, in small ordered cells, from structures that the learned potential PET-MAD proposed. Each functional has its own relaxations. A ferroelectric cell's permittivity is that of one frozen domain. So a dopant or strain that makes it more polar can lower it here, and yet raise it at room temperature, by bringing the Curie point nearer. No such permittivity has a check against measurements. Of the checks against measurements that bear on such cells, r²SCAN+rVV10 passed 1 and missed 3, as the members' records say. It missed the check of changes with doping and alloying. A doped cell is one arrangement in one shape of cell, either of which can decide the sign of a change. Undoped rutile TiO₂ is much too soft here. Its permittivity in r²SCAN+rVV10 is about 270 along a and 440 along c, against a measured 90 and 167 at room temperature, and 115 and 251 at 4 K (Samara and Peercy). So it probably turns polar too readily with strain or dopants. In PBEsol even the stress-free crystal distorts, by its vibration at (½, ½, ¼), which the real one doesn't."}], "members": [{"member": "n = 0", "note": "Its own record lists a doubt.", "LDA": 4.1}, {"member": "n = 1 in 16 formula units, Ti₁₃Sc₂MoO₃₂", "note": "By formal charges, its ions' shifts give a polarisation in µC/cm² of 1.7 in r²SCAN+rVV10, 4 in PBEsol and 1.3 in the LDA. Its own record lists a doubt.", "LDA": 2.5}, {"member": "n = 1 in 8 formula units, Ti₅Sc₂MoO₁₆", "note": "As the cell repeats, its added Mo and Sc atoms form endless rows of sites under 4.7 Å apart. By formal charges, its ions' shifts give a polarisation in µC/cm² of 15.5 in r²SCAN+rVV10, 15.1 in PBEsol and 14.6 in the LDA. Its own record lists a doubt.", "LDA": 18.6}], "agreement": {"margin": 0.4, "all methods": {"on_each_member's_sign": {"agree": 3, "disagree": 0}, "on_each_pair's_order": {"agree": 2, "disagree": 0, "too_close_to_tell": 1}}}}, {"quantity": "the permittivity between fields of ±1 MV/cm along the most polarisable axis", "methods_and_checks": [{"for": ["n = 0"], "about": "DFT in VASP at 0 K, in small ordered cells, from structures that the learned potential PET-MAD proposed. Each functional has its own relaxations. Of the checks against measurements that bear on such cells, r²SCAN+rVV10 passed none and missed 1, as the members' records say."}, {"for": ["n = 1 in 16 formula units, Ti₁₃Sc₂MoO₃₂", "n = 1 in 8 formula units, Ti₅Sc₂MoO₁₆"], "about": "DFT in VASP at 0 K, in small ordered cells, from structures that the learned potential PET-MAD proposed. Each functional has its own relaxations. Of the checks against measurements that bear on such cells, r²SCAN+rVV10 passed none and missed 1, as the members' records say. A doped cell is one arrangement in one shape of cell, either of which can decide the sign of a change."}], "members": [{"member": "n = 0", "note": "Its own record lists a doubt.", "LDA": 272.0}, {"member": "n = 1 in 16 formula units, Ti₁₃Sc₂MoO₃₂", "note": "Its own record lists a doubt.", "LDA": 237.0}, {"member": "n = 1 in 8 formula units, Ti₅Sc₂MoO₁₆", "note": "As the cell repeats, its added Mo and Sc atoms form endless rows of sites under 4.7 Å apart. Its own record lists a doubt.", "LDA": 51.7}], "agreement": {"margin": 8.2, "all methods": {"on_each_member's_sign": {"agree": 3, "disagree": 0}, "on_each_pair's_order": {"agree": 3, "disagree": 0}}}}, {"quantity": "the gap, in eV", "methods_and_checks": [{"for": ["n = 0"], "about": "DFT in VASP at 0 K, in small ordered cells, from structures that the learned potential PET-MAD proposed. Each functional has its own relaxations, but for the hybrids and any G₀W₀, which are on the r²SCAN+rVV10 structures. Of the checks against measurements that bear on such cells, HSE06 passed 1 and missed none, as the members' records say."}, {"for": ["n = 1 in 16 formula units, Ti₁₃Sc₂MoO₃₂", "n = 1 in 8 formula units, Ti₅Sc₂MoO₁₆"], "about": "DFT in VASP at 0 K, in small ordered cells, from structures that the learned potential PET-MAD proposed. Each functional has its own relaxations, but for the hybrids and any G₀W₀, which are on the r²SCAN+rVV10 structures. Of the checks against measurements that bear on such cells, HSE06 passed 1 and missed none, as the members' records say. A doped cell is one arrangement in one shape of cell, either of which can decide the sign of a change."}], "members": [{"member": "n = 0", "note": "Its own record lists a doubt.", "LDA": 1.84, "HSE06": 3.4, "dielectric-dependent hybrid": 3.0, "G₀W₀": 3.56}, {"member": "n = 1 in 16 formula units, Ti₁₃Sc₂MoO₃₂", "note": "Its own record lists a doubt.", "LDA": 1.77, "HSE06": 3.12, "dielectric-dependent hybrid": 2.92}, {"member": "n = 1 in 8 formula units, Ti₅Sc₂MoO₁₆", "note": "As the cell repeats, its added Mo and Sc atoms form endless rows of sites under 4.7 Å apart. Its own record lists a doubt.", "LDA": 1.88, "HSE06": 3.39, "dielectric-dependent hybrid": 3.36}], "agreement": {"margin": 0.02, "all methods": {"on_each_member's_sign": {"agree": 3, "disagree": 0}, "on_each_pair's_order": {"agree": 2, "disagree": 0, "too_close_to_tell": 1}}}}]}